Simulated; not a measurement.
{"formula": "La2Au2Ga", "space_group": "P4/mbm", "property": "plasma frequency and Fermi velocity", "method": {"name": "r²SCAN", "program": "The DFT code and BoltzTraP2 26.3.1", "known_error": "In our tests on 28 metals, its plasma frequencies missed the measured ones by 13% in the median and were mostly too high, most of all in the magnets Fe and FeSn, at 1.7 and 2.6 times the measured."}, "notes": ["BoltzTraP2 interpolated the bands from 1341 irreducible k-points. The sums over the Fermi surface are at 300 K, without spin–orbit coupling. The plasma frequency is Drude's, unscreened. All electrons are taken to have one mean free path λ, which isn't calculated. Correlations that make electrons heavier are left out."], "values": {"plasma_frequency_eV": 3.83, "rms_fermi_velocity_1e5_m_per_s": 4.64, "resistivity_times_mean_free_path_1e-16_ohm_m2": 16.4, "lowest_plasma_frequency_eV": 3.41, "highest_plasma_frequency_eV": 4.54, "resistivity_times_mean_free_path_along_best_axis_1e-16_ohm_m2": 12.3, "resistivity_times_mean_free_path_along_worst_axis_1e-16_ohm_m2": 19.6}, "structure": {"cell": {"a": 8.016, "c": 4.017}, "sites": [["La", "4g", 0.1773, 0.6773, 0], ["Au", "4h", 0.3733, 0.8733, 0.5], ["Ga", "2b", 0, 0, 0.5]], "relaxed_in": "r²SCAN", "starting_structure": "a calculated one from the Alexandria database"}, "ground_state": {"method": "r²SCAN", "program": "dft", "energy_above_hull_meV_per_atom": 104, "magnetic_order": "none"}, "notes_on_the_results": {"notes": ["The plasma frequency is 3.41 eV in the ab plane and 4.54 along c, with a root mean square of 3.83. On their own k-mesh, these sums have 0.67 states per eV and atom at the Fermi level.", "The resistivity times λ is 19.6 × 10⁻¹⁶ Ω m² in the ab plane and 12.3 along c, with a harmonic mean of 16.4."]}, "run_times": {"this_property": ["r²SCAN single point with band energies (10 atoms, 180 k-points, bands at 42 k-points): 23 s on 4 vCPUs (AMD EPYC).", "r²SCAN single point with band energies, 9 runs (10 atoms, 180 k-points): from 12 s (bands at 90 k-points) to 28 s (bands at 671 k-points) on 16 vCPUs, summing to 3.1 min.", "BoltzTraP2, band interpolation and Boltzmann transport, 5 runs (10 atoms): from 4 s (8 bands, 90 irreducible k-points) to 15 s (10 bands, 1,341 irreducible k-points) on 4 vCPUs (AMD EPYC), summing to 39 s.", "Together these used 54 vCPU-minutes."]}}